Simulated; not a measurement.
{"formula": "AgMg2InSe4", "space_group": "I-42m", "property": "surface energy and band edges", "of": {"face": "(1 1 0)", "terminations": ["Mg2Se2, with AgInSe2 at 2.14 Å beneath it as cut", "AgInSe2, with Mg2Se2 at 2.14 Å beneath it as cut"]}, "method": {"name": "r²SCAN+rVV10 on a slab, with HSE06 for the band edges that are marked so", "program": "dft", "known_error": "In our tests on ten faces, ionisation energies were on average 0.4 eV off in HSE06 and 0.8 in r²SCAN, and up to 1.1 and 1.7 too low (MgO), and seven faces' affinities 0.3 and 0.4 eV off on average, and up to 0.9 and 1.2; the surface energy is untested."}, "notes": ["The band edges are the crystal's own, and leave out the face's states in the gap, which either side may hold.", "The cut breaks 4.0 Mg–Se (2.57 Å), 2.0 Ag–Se (2.65 Å) and 2.0 In–Se (2.59 Å) bonds per nm², for the two new faces together.", "The slab's two sides differ, so its energy and stress are their means, and any pair of numbers is in the order of the terminations.", "The slab is bare and stoichiometric. A learned potential (PET-OMat) chose its cut and starting positions, from which r²SCAN+rVV10 relaxed it, with its middle held. A reconstruction may have been missed.", "The remaining notes are on the crystal's structure and ground state.", "r²SCAN+rVV10 puts Cu's and Ag's filled d levels too high, so such a compound's gap is typically 0.6 to 1.1 eV too narrow, and can close."], "structure": {"cell": {"a": 6.051, "c": 11.708}, "sites": [["Ag", "2a", 0, 0, 0], ["Mg", "4d", 0, 0.5, 0.25], ["In", "2b", 0, 0, 0.5], ["Se", "8i", 0.2457, 0.2457, 0.371]], "relaxed_in": "r²SCAN+rVV10", "starting_structure": "a calculated one from the Alexandria database", "slab": {"atoms": 40, "thickness_A": 21.4, "surface_cell": {"a": 7.25, "b": 7.25, "gamma": 107.7}}}, "values": {"mean_surface_energy_J_per_m2": 0.56, "ionisation_energy_eV": [6.1, 6.17], "electron_affinity_eV": [4.41, 4.48], "ionisation_energy_hse06_eV": [6.48, 6.5], "electron_affinity_hse06_eV": [4.26, 4.29], "filled_surface_states_above_valence_top_eV": 0.2, "mean_tensile_surface_stress_averaged_over_directions_N_per_m": 0.3, "outer_atoms_move_out_from_slab_middle_A": [{"Se": {"least": 0.06, "greatest": 0.41}, "Mg": -0.48}, {"Ag": -0.62, "In": -0.53, "Se": 0.14}]}, "ground_state": {"method": "r²SCAN+rVV10", "program": "dft", "energy_above_hull_meV_per_atom": 17, "magnetic_order": "none"}, "run_times": {"this_property": ["The learned potential PET-OMat, first guess at the structure, which DFT may not use (8 atoms): 10 s on 4 vCPUs (AMD EPYC).", "The learned potential PET-OMat, screening and relaxations of candidate slabs, 3 runs (at most 128 atoms): from 44 s (1 face) to 4.4 min (13 faces) on 16 vCPUs, summing to 6.2 min.", "r²SCAN+rVV10 single point, 8 runs: from 21 s (40 atoms, 9 k-points, cell with vacuum) to 1.7 min (32 atoms, 81 k-points, cell with vacuum) on 16 vCPUs (AMD EPYC), summing to 5.7 min.", "r²SCAN+rVV10 single point, 8 runs: from 8 s (8 atoms, 54 k-points) to 45 s (24 atoms, 16 k-points, cell with vacuum) on 4 vCPUs (AMD EPYC), summing to 3.9 min.", "r²SCAN+rVV10 relaxation in a fixed cell, 6 runs (cell with vacuum): from 18 s (32 atoms, 9 k-points, 3 steps) to 88 s (64 atoms, 6 k-points, 5 steps) on 16 vCPUs (AMD EPYC), summing to 4.1 min.", "r²SCAN+rVV10 single point with band energies, 3 runs (cell with vacuum): from 38 s (32 atoms, 16 k-points, bands at 16 k-points) to 2.9 min (64 atoms, 8 k-points, bands at 14 k-points) on 16 vCPUs (AMD EPYC), summing to 4.3 min.", "r²SCAN+rVV10 single point with band energies, 2 runs (8 atoms, bands at 1 k-point): 6 s (32 k-points) and 7 s (75 k-points) on 4 vCPUs (AMD EPYC).", "HSE06 single point (8 atoms, 75 k-points): 14 s on 16 vCPUs (AMD EPYC).", "HSE06 single point, 2 runs (24 atoms, 4 k-points, cell with vacuum): 4.8 to 5.6 min each on 16 vCPUs (AMD EPYC).", "HSE06 single point (48 atoms, 2 k-points, cell with vacuum): 9.7 min on 32 vCPUs (AMD EPYC).", "Together these used 14 vCPU-hours.", "These runs were for 4 cuts of its faces together."]}}